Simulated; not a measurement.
{"formula": "CaLaSn", "space_group": "P4/nmm", "property": "plasma frequency and Fermi velocity", "method": {"name": "r²SCAN", "program": "The DFT code and BoltzTraP2 26.3.1", "known_error": "In our tests on 28 metals, its plasma frequencies missed the measured ones by 13% in the median and were mostly too high, most of all in the magnets Fe and FeSn, at 1.7 and 2.6 times the measured."}, "notes": ["BoltzTraP2 interpolated the bands from 108 irreducible k-points. The sums over the Fermi surface are at 300 K, without spin–orbit coupling. The plasma frequency is Drude's, unscreened. All electrons are taken to have one mean free path λ, which isn't calculated. Correlations that make electrons heavier are left out.", "These are the figures of the magnetic order that is given, and can change much with that order.", "The remaining notes are on the crystal's structure and ground state.", "r²SCAN can give a metal moments that are too large, or that the real one lacks, and can choose the wrong order."], "structure": {"origin_choice": 2, "cell": {"a": 4.768, "c": 8.785}, "sites": [["Ca", "2a", 0.75, 0.25, 0], ["La", "2c", 0.25, 0.25, 0.361], ["Sn", "2c", 0.25, 0.25, 0.7401]], "relaxed_in": "r²SCAN", "starting_structure": "a calculated one from the Alexandria database"}, "values": {"plasma_frequency_eV": 1.72, "rms_fermi_velocity_1e5_m_per_s": 3.15, "resistivity_times_mean_free_path_1e-16_ohm_m2": 57.2, "lowest_plasma_frequency_eV": 1.6, "highest_plasma_frequency_eV": 1.92, "resistivity_times_mean_free_path_along_best_axis_1e-16_ohm_m2": 42.4, "resistivity_times_mean_free_path_along_worst_axis_1e-16_ohm_m2": 69.3, "spin_polarisation_of_current_percent": 83}, "ground_state": {"method": "r²SCAN", "program": "dft", "energy_above_hull_meV_per_atom": 20, "magnetic_order": "ferromagnetic"}, "notes_on_the_results": {"notes": ["The plasma frequency is 1.60 eV in the ab plane and 1.92 along c, with a root mean square of 1.72.", "The resistivity times λ is 69.3 × 10⁻¹⁶ Ω m² in the ab plane and 42.4 along c, with a harmonic mean of 57.2.", "The mean plasma frequency is 1.64 eV for the majority spin and 0.50 eV for the minority spin, which add in squares. In these sums the two spins have 0.36 and 0.02 states per eV and atom, with root-mean-square velocities of 3.11 and 3.83 × 10⁵ m/s. With one relaxation time, the current's spin polarisation is 83%, in favour of the majority spin.", "The remaining notes are on the crystal's structure and ground state.", "The crystal lies 20 meV per atom above another structure of this formula, one built by analogy with a form of PrMgSn, in space group I4/mmm."]}, "run_times": {"this_property": ["r²SCAN single point with band energies, 3 runs (6 atoms, 432 k-points, spin-polarised): from 8 s (bands at 50 k-points) to 34 s (bands at 320 k-points) on 16 vCPUs, summing to 54 s.", "BoltzTraP2, band interpolation and Boltzmann transport, 2 runs (6 atoms): 3 s (12 bands, 50 irreducible k-points) and 3 s (13 bands, 108 irreducible k-points) on 4 vCPUs (Intel Xeon).", "Together these used 15 vCPU-minutes."]}}